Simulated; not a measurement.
{"formula": "BaSiN2", "space_group": "Pnma", "property": "refractive index and optical absorption", "method": {"name": "r²SCAN by independent particles, moved to HSE06's gap, without excitons, local fields, phonons or spin–orbit coupling", "program": "dft", "known_error": "In our tests on 54 crystals with direct gaps over 1.2 eV, it missed the refractive index measured below the gap by 3% on average, while Abbe numbers were about a quarter too high, and absorption near the edge was often only half the measured."}, "notes": ["The onsets share the error of HSE06's gap. In our tests on 150 semiconductors to which it gave 1 to 4 eV, HSE06 missed the measured gap by 0.3 eV on average, and was up to about 1 eV too narrow in ionic ones.", "The remaining notes are on the crystal's structure and ground state.", "The gap in r²SCAN is typically 20 to 30% too narrow, by our tests."], "structure": {"cell": {"a": 5.578, "b": 5.635, "c": 7.503}, "sites": [["Ba", "4c", 0.0967, 0.25, 0.3812], ["Si", "4c", 0.0506, 0.25, 0.8717], ["N", "4a", 0, 0, 0], ["N", "4c", 0.349, 0.25, 0.8055]], "relaxed_in": "r²SCAN", "starting_structure": "a guess, made by putting other elements into another crystal's structure, and relaxing or resizing it with learned potentials"}, "values": {"refractive_index_at_long_wavelengths": 2.28, "electronic_permittivity": 5.18, "refractive_index_at_589_nm": 2.37, "refractive_index_at_589_nm_by_polarisation": {"along a": 2.37, "along b": 2.38, "along c": 2.36}, "birefringence_at_long_wavelengths": 0.019, "birefringence_at_589_nm": 0.017, "abbe_number": 19, "onset_of_direct_absorption_at_1_per_μm_eV": 3.54, "onset_above_band_gap_eV": 0.53, "onset_of_direct_absorption_at_10_per_μm_eV": 3.87, "direct_absorption_at_589_nm_per_μm": 0, "efficiency_of_an_ideal_solar_cell_0.5_μm_thick_by_direct_absorption_percent": 1.2}, "ground_state": {"method": "r²SCAN", "program": "dft", "energy_above_hull_meV_per_atom": 91, "magnetic_order": "none"}, "notes_on_the_results": {"notes": ["Every transition is moved up by 0.66 eV, which makes the least direct gap 3.03 eV, as in HSE06. That is also its band gap, to within 0.02 eV.", "The transition across r²SCAN's least direct gap, at Γ, is weak: its Kane energy 2|p|²/m is 0.01 eV, as a mean over polarisations (0.03 along a, 0.00 along b and 0.00 along c). The first transition at that point whose mean Kane energy is 1 eV or more lies 1.41 eV higher.", "Direct absorption that is under 1 per μm, but can still matter in a thick piece, begins at the least direct gap of 3.03 eV.", "Some polarisation reaches 1 per μm at 3.48 eV, and at 3.73 eV all of them do, a spread of 0.25 eV. By axis, it is first reached at 3.73 eV along a, 3.48 eV along b and 3.71 eV along c.", "Up to 10 eV, the mean ε₂, smoothed by 0.1 eV, has peaks of 6.5 at 7.3 eV and 5.3 at 8.8 eV.", "Sunlight (AM1.5G) offers 1.8 mA/cm² above the band gap of 3.01 eV, of which a film 500 nm thick on a mirror, with no reflection at its front, absorbs 0.5. With only the radiative loss of a perfect absorber with that gap, a film's efficiency would be 1.2%.", "The remaining notes are on the crystal's structure and ground state.", "The crystal's relaxation began in space group Pna2_1 with 16 atoms in the primitive cell, and ended within 0.03 Å of the higher symmetry of space group Pnma.", "The crystal lies 91 meV per atom above another structure of this formula, a measured one (COD 4311195) in space group Cmce."]}, "run_times": {"this_property": ["HSE06 single point with band energies (16 atoms, 54 k-points, bands at 6 k-points): 24 s on 16 vCPUs (AMD EPYC).", "r²SCAN single point with independent-particle optics (16 atoms, 72 k-points, 36-point k-mesh for the optics, 118 bands, k·p interpolation between the k-points): 54 s on 4 vCPUs (AMD EPYC).", "r²SCAN single point with independent-particle optics (16 atoms, 72 k-points, 1 k-point for the optics, 44 empty bands): 26 s on 4 vCPUs (AMD EPYC).", "Together these used 12 vCPU-minutes."]}}